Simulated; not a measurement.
{"formula": "Zr3NiIrPdAl3", "space_group": "P-6", "property": "orbital make-up of the electronic states", "method": {"name": "r²SCAN, with Löwdin's projections of the states", "program": "our DFT code", "known_error": "In our tests on 61 crystals, our DFT code and VASP agreed within 0.05 eV on a centre and 1 point on a share nine times in ten, but another choice of orbitals often changes a share by 10 to 60% of itself, and typically moves a centre by 0.1 eV, or by 0.3 for an early metal's d and 0.7 for a metal's p."}, "notes": ["Our DFT code projects the states on free atoms' orbitals, made orthogonal by Löwdin's method, and our own script averages over energy, so counts and shares are approximate.", "A shell's centre is the mean energy of the middle 80% of its filled states, over all its element's atoms, and its marks are the means around their 10% and 90% points. Its count includes its share of the bonds, so a formally empty shell has one too.", "Energies are from the Fermi level, and states are counted down to −12 eV, or −17 for Zr 4d and Al 3p. A shell may have gaps between its marks, so its centre is a mean and needn't be a level. Weight in a distant band can pull a mark far out, and the centre too.", "Densities of states are of both spins, and are converged to about 5%, except beside narrow peaks and in dips. Those at the Fermi level are averaged over about 0.1 eV, so beside a steep edge they take in its tail.", "The rest of the states lies in shells that aren't named, such as most elements' outer s, or in no orbital, as between the atoms. Most metals' empty p shells aren't projected on, so their neighbours' counts and shares take in part of that weight.", "These states are calculated without spin–orbit coupling, which would split Ir 5d."], "values": {"filled_shells": {"Zr 4d": {"electrons_per_atom": 3.0, "centre_eV": -2.55, "lower_mark_eV": -5.3, "upper_mark_eV": -0.4}, "Ni 3d": {"electrons_per_atom": 8.9, "centre_eV": -2.25, "lower_mark_eV": -3.3, "upper_mark_eV": -1.1}, "Ir 5d": {"electrons_per_atom": 7.9, "centre_eV": -3.43, "lower_mark_eV": -4.7, "upper_mark_eV": -1.8}, "Pd 4d": {"electrons_per_atom": 9.2, "centre_eV": -3.88, "lower_mark_eV": -4.8, "upper_mark_eV": -2.5}, "Al 3p": {"electrons_per_atom": 2.4, "centre_eV": -2.94, "lower_mark_eV": -6.2, "upper_mark_eV": -0.5}}, "states_at_the_fermi_level_per_eV_per_atom": 0.35, "mean_states_per_eV_per_atom_in_ranges_from_the_fermi_level": {"−1.5 to 0 eV": 0.64, "−0.3 to 0 eV": 0.55, "0 to 0.3 eV": 0.24, "0 to 1.5 eV": 0.55}, "shares_at_the_fermi_level_percent": {"Zr 4d": 44, "Al 3p": 22, "Ir 5d": 9, "Ni 3d": 8, "Pd 4d": 5, "the rest": 12}, "states_at_the_fermi_level_per_eV_per_atom_of_its_element": {"Zr 4d": 0.46, "Ni 3d": 0.25, "Ir 5d": 0.29, "Pd 4d": 0.15, "Al 3p": 0.23}}, "structure": {"cell": {"a": 7.154, "c": 3.444}, "sites": [["Zr", "3j", 0.0084, 0.4043, 0], ["Ni", "1a", 0, 0, 0], ["Ir", "1d", "1/3", "2/3", 0.5], ["Pd", "1f", "2/3", "1/3", 0.5], ["Al", "3k", 0.2468, 0.2444, 0.5]], "relaxed_in": "r²SCAN", "starting_structure": "a calculated one from the Open Quantum Materials Database"}, "ground_state": {"method": "r²SCAN", "program": "our DFT code", "energy_above_hull_meV_per_atom": 0, "magnetic_order": "none"}, "notes_on_the_results": {"notes": ["Within 1.5 eV of the Fermi level the density of states, per eV and atom and averaged over about 0.1 eV, is highest (0.93) at +1.30 eV. Within 1.5 eV of the Fermi level it is lowest (0.24) at +0.15 eV."]}, "run_times": {"this_property": ["Our DFT code, r²SCAN single point with density of states (9 atoms, 360 k-points, 2,299-point k-mesh for the density of states): 29 s on 16 vCPUs (AMD EPYC)."]}}